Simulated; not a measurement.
{"formula": "HgIn2Te4", "space_group": "I-4", "property": "relaxed structure and ground state", "method": {"name": "PBE", "program": "dft", "in_general": "The crystal is relaxed with density functional theory in a plane-wave PAW code, using PBE, a GGA functional, with spin. DFT starts from a learned potential's guess (PET-MAD or PET-OMat) where that lies near the starting structure, and from the starting structure too where the guess goes far. A few collinear magnetic orders are tried wherever a moment survives, and the relaxation keeps the starting symmetry unless such an order lowers it. All this is at 0 K, for perfectly ordered crystals, without zero-point energy, spin–orbit coupling, a Hubbard U or long-range dispersion forces.", "caveats": ["Spin–orbit coupling, which is left out, may narrow or close this gap. In our tests on 257 tellurides, pooled over methods from PBE and r²SCAN to hybrids and G₀W₀, it took 0.2 eV off the gap in the median, and up to 0.6.", "Two orderings of Hg and In have been reported. This is the one in I-4, and the one in I-42m is calculated apart."]}, "values": {"volume_Å3_per_atom": 37.25, "density_g_per_cm3": 5.99, "formation_energy_eV_per_atom": -0.301, "band_gap_eV": 0.53, "least_direct_gap_eV": 0.53, "magnetic_order": "none"}, "structure": {"cell": {"a": 6.41, "c": 12.692}, "sites": [["Hg", "2a", 0, 0, 0], ["In", "2b", 0, 0, 0.5], ["In", "2c", 0, 0.5, 0.25], ["Te", "8g", 0.2245, 0.2702, 0.6374]], "relaxed_in": "PBE", "starting_structure": "a measured one from the Crystallography Open Database", "before_relaxation": {"space_group": "I-4", "cell": {"a": 6.186, "c": 12.37}, "sites": [["Hg", "2a", 0, 0, 0], ["In", "2b", 0, 0, 0.5], ["In", "2c", 0, 0.5, 0.25], ["Te", "8g", 0.23, 0.27, 0.635]]}}, "measured": ["Measured at an unlisted temperature: a = 6.186 Å and c = 12.370 Å (Hahn et al., Zeitschrift für anorganische und allgemeine Chemie 279, 241, 1955; COD 1537380). The relaxed volume is 10.2% larger. In the measured cell, the relaxed fractional coordinates put every atom within 0.05 Å of its measured place."], "notes_on_the_results": {"notes": ["Relaxed HgIn₂Te₄: space group I-4, 7 atoms in the primitive cell, 37.25 Å³ per atom, 5.99 g/cm³", "Neighbours: Hg has 4 Te at 2.89 Å [HgTe₄ tetrahedron]. In1 has 4 Te at 2.85 Å [InTe₄ tetrahedron, angles 104 to 112°]. In2 has 4 Te at 2.86 Å [InTe₄ tetrahedron, angles 104 to 120°]. Te has 2 In at 2.85 and 2.86 Å and 1 Hg at 2.89 Å.", "Formation energy: −0.301 eV per atom, from bcc Hg (space group Im-3m; PBE puts this form 12 meV per atom lower than α-Hg), tetragonal In (space group I4/mmm) and trigonal Te (space group P3_121).", "Magnetism: no moments survive from a start with parallel spins.", "Band gap (PBE): 0.53 eV, direct, at Γ. Spin–orbit coupling, which is left out, may narrow or close this gap. In our tests on 257 tellurides, pooled over methods from PBE and r²SCAN to hybrids and G₀W₀, it took 0.2 eV off the gap in the median, and up to 0.6."]}, "run_times": {"this_calculation": ["PBE single point, 2 runs (7 atoms): 8 s (128 k-points) and 9 s (36 k-points, spin-polarised) on 4 vCPUs (AMD EPYC).", "PBE relaxation, 2 runs (7 atoms): 15 s (128 k-points, 4 steps) and 16 s (75 k-points, 7 steps) on 4 vCPUs (AMD EPYC).", "PBE single point with band energies, 2 runs (7 atoms, 5×5×5 k-mesh): 7 s (bands at 3 k-points) and 17 s (bands at 80 k-points) on 4 vCPUs (AMD EPYC).", "Together these used 4.8 vCPU-minutes."]}}